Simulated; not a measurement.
{"formula": "W3MoTe6Se2", "space_group": "P3m1", "property": "band gap", "method": {"name": "HSE06, without phonons or spin–orbit coupling, but for the values that name the coupling", "program": "dft", "known_error": "In our tests on 27 semiconductors to which it gave under 1 eV, HSE06 missed the measured gap by 0.2 eV on average."}, "notes": ["The change that spin–orbit coupling makes to the gap is from HSE06 made self-consistent with it.", "The gap with the coupling is the one to compare with measurement.", "In our tests on 16 gaps under 4 eV, HSE06 with the coupling was 0.2 eV narrower than measured on average, and it can be 1 eV narrower in an ionic crystal.", "The remaining notes are on the crystal's structure and ground state.", "The ground state's two gaps alone don't show whether spin–orbit coupling has inverted the bands."], "caution": "Some of these results are doubtful; see the notes after them.", "values": {"band_gap_eV": 0.6, "gap_type": "direct", "valence_top_at": "K", "conduction_bottom_at": "K", "least_direct_gap_eV": 0.6, "band_gap_with_spin_orbit_eV": 0.31, "least_direct_gap_with_spin_orbit_eV": 0.31}, "structure": {"cell": {"a": 3.474, "c": 27.931}, "sites": [["W", "1a", 0, 0, 0], ["W", "1a", 0, 0, 0.4999], ["W", "1b", "1/3", "2/3", 0.7432], ["Mo", "1b", "1/3", "2/3", 0.2566], ["Te", "1a", 0, 0, 0.1914], ["Te", "1a", 0, 0, 0.3217], ["Te", "1a", 0, 0, 0.6779], ["Te", "1a", 0, 0, 0.8086], ["Te", "1b", "1/3", "2/3", 0.0654], ["Te", "1b", "1/3", "2/3", 0.9346], ["Se", "1b", "1/3", "2/3", 0.4423], ["Se", "1b", "1/3", "2/3", 0.5575]], "relaxed_in": "r²SCAN+rVV10", "starting_structure": "a calculated one from the Alexandria database"}, "ground_state": {"method": "r²SCAN+rVV10", "program": "dft", "energy_above_hull_meV_per_atom": 42, "band_gap_eV": 0.37, "band_gap_with_spin_orbit_eV": 0.17, "magnetic_order": "none"}, "notes_on_the_results": {"notes": ["In so narrow a gap the coupling may have inverted the bands, which this calculation doesn't check."]}, "run_times": {"this_property": ["HSE06 single point with band energies, 2 runs (12 atoms): 65 s (49 k-points, bands at 6 k-points) and 73 s (64 k-points, bands at 5 k-points) on 16 vCPUs (AMD EPYC).", "HSE06 single point, 2 runs (12 atoms): 39 s (64 k-points) and 74 s (49 k-points) on 16 vCPUs (AMD EPYC).", "HSE06+SOC single point with band energies, 2 runs (12 atoms, 49 k-points): 3.3 min (bands at 1 k-point) and 5.9 min (bands at 4 k-points) on 32 vCPUs (AMD EPYC).", "Together these used 6.0 vCPU-hours."]}}